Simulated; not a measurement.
{"series": "dissociative adsorption, as the crystal changes (reaction: B₂H₆(g) → BH₃* + BH₃*; face: (001)-2×1; cover of the other sites: none; site: whichever two nearby dimer atoms give the lowest path)", "what_changes": "the crystal", "about": "These values are gathered from the members' own records, and the series may have further members that aren't given here. A pair of members is compared in the methods that have both. The methods disagree on it if two put it in opposite orders, each by more than any stated margin, and it's otherwise too close to tell if one is within that margin. Signs are counted likewise. A percentage is null where the mean size is within the margin. Agreement between methods doesn't show that they're right.", "quantities": [{"quantity": "the barrier from the lowest earlier minimum on the surface to the saddle, in eV"}, {"quantity": "the largest rise on the whole way from the reactants to the products, any desorption included, in eV"}, {"quantity": "the saddle's energy from the gas, in eV"}, {"quantity": "the adsorption energy, in eV"}, {"quantity": "the reaction energy, in eV", "methods_and_checks": ["Plane-wave PAW DFT on slabs in the DFT code, with no zero-point terms. A learned potential proposed the structures, r²SCAN+rVV10 converged them, and any other method is a single point on those. This sort of step missed our check against measurements. Against 3 measured activation energies of hydrides' and HCl's sticking on Si(001) and Ge(001), with zero-point terms added and the lowest of our mechanisms for each, r²SCAN+rVV10 was off by 0.33 eV on average (98% of their mean size), and too low in each. On the same structures the error was 0.26 eV (77%) in HSE06-D3(BJ), 0.21 eV (62%) in rev-vdW-DF2, 0.19 eV (57%) in RPBE. An apparent activation energy of sticking is only a rough measure of the saddle's energy from the gas. RPBE has no dispersion term, so can put a state that dispersion binds, as it does a large adsorbed molecule, far too high. The methods' agreement is therefore also counted without it."], "members": [{"member": "Ge, at whichever two nearby dimer atoms give the lowest path (bare Ge and bare Ge)", "note": "Its own record lists a doubt. Its barrier is out of a deeper well, in which a bond has already changed. In its lowest product a fragment is also bonded to a further atom of the surface, and other members may have missed such a form.", "r²SCAN+rVV10": -0.44, "HSE06-D3(BJ)": -0.41, "rev-vdW-DF2": -0.14, "RPBE": 0.25}, {"member": "Si, at whichever two nearby dimer atoms give the lowest path (bare Si and bare Si)", "note": "Its own record lists a doubt. Its barrier is out of a deeper well, in which a bond has already changed.", "r²SCAN+rVV10": -1.37, "HSE06-D3(BJ)": -1.31, "rev-vdW-DF2": -1.2, "RPBE": -0.72}], "agreement": {"margin": 0.03, "all methods but RPBE": {"on_each_member's_sign": {"agree": 2, "disagree": 0}, "on_each_pair's_order": {"agree": 1, "disagree": 0}}, "all methods": {"on_each_member's_sign": {"agree": 1, "disagree": 1}, "on_each_pair's_order": {"agree": 1, "disagree": 0}}, "HSE06-D3(BJ) against r²SCAN+rVV10": {"on_each_member's_sign": {"agree": 2, "disagree": 0}, "on_each_pair's_order": {"agree": 1, "disagree": 0}, "mean_difference": 0.045, "mean_absolute_difference_as_percent_of_the_mean_size": 5.0, "mean_absolute_difference_in_changes_between_members_as_percent_of_their_mean_size": 3.2}, "rev-vdW-DF2 against r²SCAN+rVV10": {"on_each_member's_sign": {"agree": 2, "disagree": 0}, "on_each_pair's_order": {"agree": 1, "disagree": 0}, "mean_difference": 0.235, "mean_absolute_difference_as_percent_of_the_mean_size": 26.0, "mean_absolute_difference_in_changes_between_members_as_percent_of_their_mean_size": 14.0}, "RPBE against r²SCAN+rVV10": {"on_each_member's_sign": {"agree": 1, "disagree": 1}, "on_each_pair's_order": {"agree": 1, "disagree": 0}, "mean_difference": 0.67, "mean_absolute_difference_as_percent_of_the_mean_size": 74.0, "mean_absolute_difference_in_changes_between_members_as_percent_of_their_mean_size": 4.3}}}]}